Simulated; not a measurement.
{"series": "GaN with n Zn on cation sites and n Ti on cation sites, in a cell of 48 formula units, as a film at 0% strain", "what_changes": "the number n", "about": "These values are gathered from the members' own records, and the series may have further members that aren't given here. A pair of members is compared in the methods that have both. The methods disagree on it if two put it in opposite orders, each by more than any stated margin, and it's otherwise too close to tell if one is within that margin. Signs are counted likewise. A percentage is null where the mean size is within the margin. Agreement between methods doesn't show that they're right.", "quantities": [{"quantity": "the wurtzite phase's gap, in eV", "methods_and_checks": ["DFT, from structures that the learned potential PET-MAD proposed. Each semilocal functional has its own relaxations, and any other method is a single point on those of r²SCAN+rVV10. A film is a bulk cell, strained from its own composition's stress-free wurtzite phase. The gap counts a defect's level. The nearest checks against measurements follow. The HSE06 gap, against AlScN, AlBN, AlYN and ZnMgO films: 12% off on 13 values (mark 10%); the changes are 39% off; 7 of 8 go the right way. This missed our marks."], "members": [{"member": "n = 0 (Ga48N48)", "r²SCAN+rVV10": 2.37, "r²SCAN": 2.36, "PBEsol": 1.89, "LDA": 2.13, "HSE06": 3.26, "G₀W₀@r²SCAN": 3.6}, {"member": "n = 4 (Ga40Zn4Ti4N48)", "r²SCAN+rVV10": 1.88, "r²SCAN": 1.9, "PBEsol": 1.61, "LDA": 1.56, "HSE06": 2.79}, {"member": "n = 8 (Ga32Zn8Ti8N48)", "r²SCAN+rVV10": 1.57, "r²SCAN": 1.59, "PBEsol": 1.33, "LDA": 1.28, "HSE06": 2.47}], "agreement": {"margin": 0.03, "all methods": {"on_each_member's_sign": {"agree": 3, "disagree": 0}, "on_each_pair's_order": {"agree": 3, "disagree": 0}}, "r²SCAN against r²SCAN+rVV10": {"on_each_member's_sign": {"agree": 3, "disagree": 0}, "on_each_pair's_order": {"agree": 3, "disagree": 0}, "mean_difference": 0.01, "mean_absolute_difference_as_percent_of_the_mean_size": 0.9, "mean_absolute_difference_in_changes_between_members_as_percent_of_their_mean_size": 3.8}, "PBEsol against r²SCAN+rVV10": {"on_each_member's_sign": {"agree": 3, "disagree": 0}, "on_each_pair's_order": {"agree": 3, "disagree": 0}, "mean_difference": -0.33, "mean_absolute_difference_as_percent_of_the_mean_size": 17.0, "mean_absolute_difference_in_changes_between_members_as_percent_of_their_mean_size": 30.0}, "LDA against r²SCAN+rVV10": {"on_each_member's_sign": {"agree": 3, "disagree": 0}, "on_each_pair's_order": {"agree": 3, "disagree": 0}, "mean_difference": -0.283, "mean_absolute_difference_as_percent_of_the_mean_size": 14.6, "mean_absolute_difference_in_changes_between_members_as_percent_of_their_mean_size": 10.0}, "HSE06 against r²SCAN+rVV10": {"on_each_member's_sign": {"agree": 3, "disagree": 0}, "on_each_pair's_order": {"agree": 3, "disagree": 0}, "mean_difference": 0.9, "mean_absolute_difference_as_percent_of_the_mean_size": 46.4, "mean_absolute_difference_in_changes_between_members_as_percent_of_their_mean_size": 2.5}}}, {"quantity": "the barrier to uniform reversal by the layered hexagonal structure, in meV per formula unit", "methods_and_checks": ["DFT, from structures that the learned potential PET-MAD proposed. Each semilocal functional has its own relaxations, and any other method is a single point on those of r²SCAN+rVV10. A film is a bulk cell, strained from its own composition's stress-free wurtzite phase. A barrier is its top over the starting state, so it leaves out the larger climb from any lower structure on the way. Barriers have no measured values. The nearest checks against measurements follow, for r²SCAN+rVV10. The steepest slope of a uniform reversal's energy against its polarisation, in stress-free cells, against alloy films' coercive fields: 4.0 times as large on 9 values (mark 50%). This missed our marks. In clamped AlScN it's 6 times. Films switch by nuclei and moving walls. That slope's relative changes, against those of coercive fields: the changes are 39% off; 12 of 14 go the right way. This met our marks."], "members": [{"member": "n = 0 (Ga48N48)", "r²SCAN+rVV10": 586.3, "r²SCAN": 577.3, "PBEsol": 559.0, "LDA": 587.4, "HSE06": 584.1, "RPA@r²SCAN": 597.7}, {"member": "n = 4 (Ga40Zn4Ti4N48)", "r²SCAN+rVV10": 466.5, "r²SCAN": 463.1, "PBEsol": 441.1, "LDA": 462.3, "HSE06": 471.8}, {"member": "n = 8 (Ga32Zn8Ti8N48)", "r²SCAN+rVV10": 409.2, "r²SCAN": 407.9, "PBEsol": 385.3, "LDA": 402.5, "HSE06": 418.6}], "agreement": {"margin": 2.0, "all methods": {"on_each_member's_sign": {"agree": 3, "disagree": 0}, "on_each_pair's_order": {"agree": 3, "disagree": 0}}, "r²SCAN against r²SCAN+rVV10": {"on_each_member's_sign": {"agree": 3, "disagree": 0}, "on_each_pair's_order": {"agree": 3, "disagree": 0}, "mean_difference": -4.57, "mean_absolute_difference_as_percent_of_the_mean_size": 0.9, "mean_absolute_difference_in_changes_between_members_as_percent_of_their_mean_size": 4.3}, "PBEsol against r²SCAN+rVV10": {"on_each_member's_sign": {"agree": 3, "disagree": 0}, "on_each_pair's_order": {"agree": 3, "disagree": 0}, "mean_difference": -25.5, "mean_absolute_difference_as_percent_of_the_mean_size": 5.2, "mean_absolute_difference_in_changes_between_members_as_percent_of_their_mean_size": 1.9}, "LDA against r²SCAN+rVV10": {"on_each_member's_sign": {"agree": 3, "disagree": 0}, "on_each_pair's_order": {"agree": 3, "disagree": 0}, "mean_difference": -3.27, "mean_absolute_difference_as_percent_of_the_mean_size": 0.8, "mean_absolute_difference_in_changes_between_members_as_percent_of_their_mean_size": 4.4}, "HSE06 against r²SCAN+rVV10": {"on_each_member's_sign": {"agree": 3, "disagree": 0}, "on_each_pair's_order": {"agree": 3, "disagree": 0}, "mean_difference": 4.17, "mean_absolute_difference_as_percent_of_the_mean_size": 1.2, "mean_absolute_difference_in_changes_between_members_as_percent_of_their_mean_size": 6.5}}}, {"quantity": "the barrier on the lowest free path found, in meV per formula unit", "methods_and_checks": ["DFT, from structures that the learned potential PET-MAD proposed. Each semilocal functional has its own relaxations, and any other method is a single point on those of r²SCAN+rVV10. A film is a bulk cell, strained from its own composition's stress-free wurtzite phase. A barrier is its top over the starting state, so it leaves out the larger climb from any lower structure on the way. On a free path the rows of atoms needn't reverse in step, so its barrier depends on the cell's size. The main method is r²SCAN+rVV10. The other methods have only the saddle that is highest in the main one. Barriers have no measured values. The nearest checks against measurements follow, for r²SCAN+rVV10. The steepest slope of a uniform reversal's energy against its polarisation, in stress-free cells, against alloy films' coercive fields: 4.0 times as large on 9 values (mark 50%). This missed our marks. In clamped AlScN it's 6 times. Films switch by nuclei and moving walls. That slope's relative changes, against those of coercive fields: the changes are 39% off; 12 of 14 go the right way. This met our marks."], "members": [{"member": "n = 0 (Ga48N48)", "r²SCAN+rVV10": 128.0, "r²SCAN": 121.4, "PBEsol": 120.1, "LDA": 128.4, "HSE06": 119.5}, {"member": "n = 4 (Ga40Zn4Ti4N48)", "r²SCAN+rVV10": 105.8, "r²SCAN": 99.9, "PBEsol": 98.6, "LDA": 105.6, "HSE06": 97.4}, {"member": "n = 8 (Ga32Zn8Ti8N48)", "r²SCAN+rVV10": 99.1, "r²SCAN": 93.6, "PBEsol": 92.0, "LDA": 98.3, "HSE06": 90.8}], "agreement": {"margin": 2.0, "all methods": {"on_each_member's_sign": {"agree": 3, "disagree": 0}, "on_each_pair's_order": {"agree": 3, "disagree": 0}}, "r²SCAN against r²SCAN+rVV10": {"on_each_member's_sign": {"agree": 3, "disagree": 0}, "on_each_pair's_order": {"agree": 3, "disagree": 0}, "mean_difference": -6.0, "mean_absolute_difference_as_percent_of_the_mean_size": 5.4, "mean_absolute_difference_in_changes_between_members_as_percent_of_their_mean_size": 3.8}, "PBEsol against r²SCAN+rVV10": {"on_each_member's_sign": {"agree": 3, "disagree": 0}, "on_each_pair's_order": {"agree": 3, "disagree": 0}, "mean_difference": -7.4, "mean_absolute_difference_as_percent_of_the_mean_size": 6.7, "mean_absolute_difference_in_changes_between_members_as_percent_of_their_mean_size": 2.8}, "LDA against r²SCAN+rVV10": {"on_each_member's_sign": {"agree": 3, "disagree": 0}, "on_each_pair's_order": {"agree": 3, "disagree": 0}, "mean_difference": -0.2, "mean_absolute_difference_as_percent_of_the_mean_size": 0.4, "mean_absolute_difference_in_changes_between_members_as_percent_of_their_mean_size": 4.2}, "HSE06 against r²SCAN+rVV10": {"on_each_member's_sign": {"agree": 3, "disagree": 0}, "on_each_pair's_order": {"agree": 3, "disagree": 0}, "mean_difference": -8.4, "mean_absolute_difference_as_percent_of_the_mean_size": 7.6, "mean_absolute_difference_in_changes_between_members_as_percent_of_their_mean_size": 0.7}}}, {"quantity": "the polarisation that reverses by the layered hexagonal structure, in μC/cm²", "methods_and_checks": ["DFT, from structures that the learned potential PET-MAD proposed. Each semilocal functional has its own relaxations, and any other method is a single point on those of r²SCAN+rVV10. A film is a bulk cell, strained from its own composition's stress-free wurtzite phase. The nearest checks against measurements follow, for r²SCAN+rVV10. The polarisation, against the remanent one of AlScN, AlBN, AlYN, AlGdN, GaScN and ZnMgO films: 7% off on 15 values (mark 10%); the changes are 37% off; 6 of 6 go the right way. This met our marks."], "members": [{"member": "n = 0 (Ga48N48)", "r²SCAN+rVV10": 134.2, "r²SCAN": 133.6, "PBEsol": 133.6, "LDA": 136.6}, {"member": "n = 4 (Ga40Zn4Ti4N48)", "r²SCAN+rVV10": 131.8, "r²SCAN": 131.2, "PBEsol": 131.6, "LDA": 134.3}, {"member": "n = 8 (Ga32Zn8Ti8N48)", "r²SCAN+rVV10": 130.1, "r²SCAN": 129.6, "PBEsol": 130.0, "LDA": 132.6}], "agreement": {"margin": 0.3, "all methods": {"on_each_member's_sign": {"agree": 3, "disagree": 0}, "on_each_pair's_order": {"agree": 3, "disagree": 0}}, "r²SCAN against r²SCAN+rVV10": {"on_each_member's_sign": {"agree": 3, "disagree": 0}, "on_each_pair's_order": {"agree": 3, "disagree": 0}, "mean_difference": -0.567, "mean_absolute_difference_as_percent_of_the_mean_size": 0.4, "mean_absolute_difference_in_changes_between_members_as_percent_of_their_mean_size": 2.4}, "PBEsol against r²SCAN+rVV10": {"on_each_member's_sign": {"agree": 3, "disagree": 0}, "on_each_pair's_order": {"agree": 3, "disagree": 0}, "mean_difference": -0.3, "mean_absolute_difference_as_percent_of_the_mean_size": 0.2, "mean_absolute_difference_in_changes_between_members_as_percent_of_their_mean_size": 12.2}, "LDA against r²SCAN+rVV10": {"on_each_member's_sign": {"agree": 3, "disagree": 0}, "on_each_pair's_order": {"agree": 3, "disagree": 0}, "mean_difference": 2.47, "mean_absolute_difference_as_percent_of_the_mean_size": 1.9, "mean_absolute_difference_in_changes_between_members_as_percent_of_their_mean_size": 2.4}}}]}